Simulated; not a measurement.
{"formula": "NaCaB5O9", "space_group": "P2_1/c", "property": "relaxed structure and formation energy", "method": {"name": "r²SCAN", "program": "dft", "known_error": "On oxides and halides in our tests, it missed measured formation enthalpies by 0.07 eV per atom and volumes by 1% on average. Its competing phases and elements may have used any of our builds. Put on one zero, their energies agreed within 0.13 meV per atom in nine of ten, but about one magnetic run in fifty ended in another state."}, "notes": ["A learned potential took the relaxation's first steps, and DFT finished it. No distortion of lower symmetry was looked for, except any that an order of spins or orbitals brings, so the crystal may be unstable against one.", "The hull is built from a list of measured and predicted phases of these elements, in the same method. Most of those were relaxed by a learned potential and then loosely by DFT, which in a few left the potential's cell as it was.", "A label such as B1 counts that element's sites, in the structure's order.", "The formation energy is relative to bcc Na, fcc Ca, α-rhombohedral B and O₂ molecules.", "Our list of phases has no other structure of this formula, so none was compared.", "The gap in r²SCAN is typically 20 to 30% too narrow, by our tests."], "structure": {"cell": {"a": 6.429, "b": 13.825, "c": 7.821, "beta": 108.91}, "sites": [["Na", "4e", 0.0268, 0.0891, 0.3428], ["Ca", "4e", 0.3997, 0.7378, 0.4292], ["B", "4e", 0.0695, 0.1411, 0.8781], ["B", "4e", 0.0928, 0.2457, 0.6277], ["B", "4e", 0.2725, 0.546, 0.7303], ["B", "4e", 0.3532, 0.1097, 0.7392], ["B", "4e", 0.4151, 0.5622, 0.1691], ["O", "4e", 0.0172, 0.7208, 0.7561], ["O", "4e", 0.0252, 0.1694, 0.0418], ["O", "4e", 0.054, 0.5534, 0.6911], ["O", "4e", 0.2558, 0.1886, 0.602], ["O", "4e", 0.2768, 0.0155, 0.659], ["O", "4e", 0.3027, 0.1291, 0.9029], ["O", "4e", 0.3429, 0.654, 0.1482], ["O", "4e", 0.3621, 0.0426, 0.2952], ["O", "4e", 0.4055, 0.6222, 0.7185]], "relaxed_in": "r²SCAN", "before_relaxation": {"source": "a calculated one from the Open Quantum Materials Database", "space_group": "P2_1/c", "cell": {"a": 6.425, "b": 13.78, "c": 7.716, "beta": 109.55}, "sites": [["Na", "4e", 0.027, 0.0904, 0.3454], ["Ca", "4e", 0.3995, 0.738, 0.4258], ["B", "4e", 0.0701, 0.1382, 0.8834], ["B", "4e", 0.0929, 0.2457, 0.6317], ["B", "4e", 0.2729, 0.5432, 0.7279], ["B", "4e", 0.3539, 0.1082, 0.7422], ["B", "4e", 0.4105, 0.5641, 0.1659], ["O", "4e", 0.0186, 0.7186, 0.753], ["O", "4e", 0.0262, 0.1673, 0.0495], ["O", "4e", 0.0527, 0.5498, 0.6871], ["O", "4e", 0.2574, 0.1892, 0.6046], ["O", "4e", 0.2727, 0.0145, 0.6574], ["O", "4e", 0.3054, 0.1266, 0.9101], ["O", "4e", 0.3356, 0.656, 0.1428], ["O", "4e", 0.3652, 0.0451, 0.2984], ["O", "4e", 0.4039, 0.6204, 0.7128]]}}, "values": {"formation_energy_eV_per_atom": -2.725, "energy_above_hull_meV_per_atom": 2, "cohesive_energy_eV_per_atom": 6.45, "band_gap_eV": 6.08, "gap_is_direct": true, "least_direct_gap_eV": 6.08, "density_g_per_cm3": 2.64, "volume_Å3_per_atom": 10.27, "magnetic_order": "none", "dimensions_of_bonding": 3, "is_polar": false, "nearest_neighbours_Å": {"B–O": 1.34, "Na–O": 2.33, "Ca–O": 2.39}, "neighbours": {"Na": "8 O at 2.33 to 2.73 Å", "Ca": "8 O at 2.39 to 2.97 Å [distorted CaO₈ hexagonal bipyramid]", "B1 and B4": "4 O at 1.44 to 1.52 Å", "B2, B3 and B5": "3 O at 1.34 to 1.39 Å", "O1 and O4": "2 B at 1.36 to 1.52 Å (118 to 120° apart), 1 Ca at 2.46 to 2.52 Å and 1 Na at 2.50 to 2.73 Å", "O2": "2 B at 1.35 and 1.45 Å (123° apart), 1 Na at 2.60 Å and 1 Ca at 2.97 Å", "O3 and O8": "2 B at 1.34 to 1.46 Å (122 to 124° apart) and 1 Na at 2.33 to 2.39 Å", "O5": "2 B at 1.38 and 1.46 Å (123° apart) and 2 Na at 2.42 and 2.68 Å", "O6": "2 B at 1.44 and 1.46 Å (115° apart) and 1 Ca at 2.45 Å", "O7": "1 B at 1.34 Å, 2 Ca at 2.39 and 2.41 Å and 1 Na at 2.56 Å", "O9": "2 B at 1.38 and 1.49 Å (121° apart) and 2 Ca at 2.55 and 2.76 Å"}, "shortest_distances_of_other_pairs_Å": {"Na–B": 2.77, "Ca–B": 3.06, "Na–Ca": 3.53, "Na–Na": 3.57, "Ca–Ca": 3.92}, "lowest_mixture_of_other_formulas": [{"formula": "Na3B7O12", "space_group": "P-1", "share_of_atoms": 0.458, "formation_energy_eV_per_atom": -2.548, "structure_is_from": "the Materials Project"}, {"formula": "Ca2B6O11", "space_group": "P2_1/c", "share_of_atoms": 0.396, "formation_energy_eV_per_atom": -2.857, "structure_is_from": "the Materials Project"}, {"formula": "CaB2O4", "space_group": "Pccn", "share_of_atoms": 0.146, "formation_energy_eV_per_atom": -2.935, "structure_is_from": "the Materials Project"}], "energy_above_that_mixture_meV_per_atom": 2}, "measured": ["Measured: density 2.601 g/cm³ (calculated from X-ray cell)."], "notes_on_the_results": {"notes": ["Through its 8 O, Na shares a face with 1 Ca, edges with 1 Na and 4 B, and corners with 2 Ca and 7 B. Through its 8 O, Ca shares a face with 1 Na, edges with 2 Ca and 3 B, and corners with 2 Na and 8 B. Through its 3 to 4 O, each B shares edges with 0 to 1 Na and 0 to 2 Ca, and corners with 0 to 3 Na, 0 to 3 Ca and 2 to 4 B (B–O–B 115 to 124°).", "No moments survive from a start with parallel spins.", "The band gap is direct, at Γ."]}, "run_times": {"relaxation_and_ground_state": ["The learned potential PET-MAD, first guess at the structure, which DFT may not use (64 atoms): 35 s on 4 vCPUs (AMD EPYC).", "r²SCAN single point, 2 runs (64 atoms): 20 s (20 k-points, spin-polarised) and 21 s (60 k-points) on 16 vCPUs (AMD EPYC).", "r²SCAN relaxation (64 atoms, 20 k-points, 7 steps): 21 s on 16 vCPUs (AMD EPYC).", "r²SCAN single point with band energies, 2 runs (64 atoms, 20 k-points): 15 s (bands at 5 k-points) and 37 s (bands at 48 k-points) on 16 vCPUs (AMD EPYC).", "Together these used 33 vCPU-minutes."]}}